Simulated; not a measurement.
{"formula": "Y7GeS5", "space_group": "Cmcm", "property": "Bader charges", "method": {"name": "r²SCAN, with Bader's analysis of the density", "program": "our DFT code", "known_error": "In our tests on over 100 crystals, our DFT code's and VASP's mean charges of an element differed by 0.01 e in the median, and by about 0.3 e at most, in perchlorates, where our DFT code's match a calculation with all the electrons."}, "notes": ["Sites are numbered by element in the order of the structure's list, and are given only where an element's atoms differ by 0.05 e or more.", "A Bader charge is not an oxidation state: in a salt it's usually smaller, and in an alloy it also counts how the atoms share the space.", "Our own script averages the atoms' charges, and gives any maximum of the density on a bond between two like atoms of a non-metal or metalloid to those atoms.", "Electrons between the atoms, as in an electride, count as an atom's unless the density has a maximum there."], "values": {"mean_charges_e": {"Y": 1.57, "Ge": -2.39, "S": -1.72}, "charges_of_unlike_sites_e": {"Y1": 1.46, "Y2": 1.66, "Y3": 1.35, "Y4": 1.77, "S1": -1.62, "S2": -1.75, "S3": -1.75}, "mean_basin_volumes_Å3": {"Y": 17.1, "Ge": 37.2, "S": 27.1}}, "structure": {"cell": {"a": 3.948, "b": 12.797, "c": 23.157}, "sites": [["Y", "4c", 0, 0.4667, 0.25], ["Y", "8f", 0, 0.0942, 0.6138], ["Y", "8f", 0, 0.185, 0.1777], ["Y", "8f", 0, 0.3614, 0.537], ["Ge", "4c", 0, 0.8029, 0.25], ["S", "4a", 0, 0, 0], ["S", "8f", 0, 0.2745, 0.0711], ["S", "8f", 0, 0.4533, 0.6419]], "relaxed_in": "r²SCAN", "starting_structure": "a calculated one from the Alexandria database"}, "ground_state": {"method": "r²SCAN", "program": "our DFT code", "energy_above_hull_meV_per_atom": 20, "magnetic_order": "none"}, "run_times": {"this_property": ["Our DFT code, r²SCAN single point with Bader charges (26 atoms, 216 k-points): 33 s on 16 vCPUs (AMD EPYC)."]}}